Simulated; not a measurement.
{"formula": "MgCrSF5", "space_group": "P1", "property": "orbital make-up of the electronic states", "method": {"name": "r²SCAN+U (U = 1 eV on Cr), with Löwdin's projections of the states", "program": "our DFT code", "known_error": "In our tests on eleven compounds of Cr to Ni, VASP's U, which acts on other orbitals than our DFT code's, gave the d states 1 to 9 points more of the valence edge, in one made the lowest empty state another band's, and moved the d states' centre up by up to 0.4 eV and the anion's p down by up to 0.6 in the five where those were compared, while another choice of orbitals often changes a share by 10 to 60% of itself."}, "notes": ["Our DFT code projects the states on free atoms' orbitals, made orthogonal by Löwdin's method, and our own script averages over energy, so counts and shares are approximate.", "A shell's centre is the mean energy of the middle 80% of its filled states, over all its element's atoms, and its marks are the means around their 10% and 90% points. Its count includes its share of the bonds, so a formally empty shell has one too.", "What a shell has below the lowest energy that is counted, as in the 2s bands of N, O and F, is left out, so its count can be short.", "Energies are from the valence-band top, and states are counted down to −12 eV. A shell may have gaps between its marks, so its centre is a mean and needn't be a level. Weight in a distant band can pull a mark far out, and the centre too.", "The U lowers the filled states of the shell that it acts on and raises the empty ones, so these figures depend on its size.", "The shares of the highest filled and the lowest empty state are means over any states that are degenerate with them. Those within 0.3 eV can differ, since a flatter band nearby can outweigh that state.", "The rest of the states lies in shells that aren't named, such as most elements' outer s, or in no orbital, as between the atoms. Most metals' empty p shells aren't projected on, so their neighbours' counts and shares take in part of that weight.", "The remaining notes are on the crystal's structure and ground state.", "In our tests on five chlorides and bromides, the gap in r²SCAN with a U was up to 1.5 eV too narrow. We have tested no fluoride, whose gap may be several eV too narrow.", "r²SCAN+U can choose the wrong magnetic order, or give one to a crystal that really has none."], "caution": "The crystal's structure or ground state is in some doubt; see the notes after the results.", "structure": {"cell": {"a": 5.731, "b": 8.431, "c": 7.938, "alpha": 110.9, "beta": 117.17, "gamma": 100.65}, "sites": [["Mg", "1a", 0, 0, 0], ["Mg", "1a", 0.1414, 0.6561, 1.0494], ["Cr", "1a", 0.8822, 0.9152, 0.2912], ["Cr", "1a", 1.053, 0.1669, 0.7433], ["S", "1a", 0.1394, 0.569, 0.5448], ["S", "1a", 0.2969, 0.4726, 0.3885], ["F", "1a", 0.2048, 0.045, 0.3039], ["F", "1a", 0.0317, 0.7738, 0.8862], ["F", "1a", 0.5423, 0.7764, 0.2521], ["F", "1a", 0.7645, 1.0285, 0.7418], ["F", "1a", 0.8732, 0.1465, 0.4618], ["F", "1a", 0.6818, 0.9138, 1.0248], ["F", "1a", 1.0523, 0.4026, 0.8754], ["F", "1a", 1.1125, 0.9633, 0.5928], ["F", "1a", 0.914, 0.6893, 0.1613], ["F", "1a", 1.2883, 0.1834, 1.0135]], "relaxed_in": "r²SCAN+U (U = 1 eV on Cr)", "starting_structure": "a calculated one from the Alexandria database"}, "values": {"filled_shells": {"Cr 3d": {"electrons_per_atom": 3.8, "centre_eV": -3.61, "lower_mark_eV": -6.6, "upper_mark_eV": -1.4}, "S 3p": {"electrons_per_atom": 3.9, "centre_eV": -2.55, "lower_mark_eV": -5.0, "upper_mark_eV": 0.0}, "F 2p": {"electrons_per_atom": 5.7, "centre_eV": -4.99, "lower_mark_eV": -6.5, "upper_mark_eV": -3.6}}, "shares_within_0.3_eV_of_the_valence_band_top_percent": {"S 3p": 97, "F 2p": 1, "the rest": 1}, "shares_within_0.3_eV_of_the_conduction_band_bottom_percent": {"Cr 3d": 57, "S 3p": 21, "F 2p": 14, "the rest": 7}, "shares_of_the_highest_filled_state_percent": {"S 3p": 97, "F 2p": 1, "Cr 3d": 1, "the rest": 1}, "shares_of_the_lowest_empty_state_percent": {"Cr 3d": 73, "F 2p": 18, "S 3p": 1, "the rest": 8}}, "ground_state": {"method": "r²SCAN+U", "program": "our DFT code", "energy_above_hull_meV_per_atom": 250, "magnetic_order": "antiferromagnetic"}, "notes_on_the_results": {"notes": ["The remaining notes are on the crystal's structure and ground state.", "The crystal's relaxation moved far from the starting structure.", "Another structure of this formula, one from Alexandria in space group P-1, lies 65 meV per atom below the crystal."]}, "run_times": {"this_property": ["Our DFT code, r²SCAN+U single point with density of states (32 atoms, 36 k-points, 392-point k-mesh for the density of states, spin-polarised): 3.8 min on 16 vCPUs (AMD EPYC)."]}}